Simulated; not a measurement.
{"formula": "CaRuO4", "space_group": "I4_1/amd", "property": "relaxed structure and formation energy", "method": {"name": "r²SCAN", "program": "dft", "known_error": "On oxides and halides in our tests, it missed measured formation enthalpies by 0.07 eV per atom and volumes by 1% on average. Its competing phases and elements may have used any of our builds. Put on one zero, their energies agreed within 0.13 meV per atom in nine of ten, but about one magnetic run in fifty ended in another state."}, "notes": ["A learned potential took the relaxation's first steps, and DFT finished it. No distortion of lower symmetry was looked for, except any that an order of spins or orbitals brings, so the crystal may be unstable against one.", "The hull is built from a list of measured and predicted phases of these elements, in the same method. Most of those were relaxed by a learned potential and then loosely by DFT, which in a few left the potential's cell as it was.", "In our tests the cohesive energies of 22 transition metals missed by 0.4 eV per atom on average, and a compound carries its elements' errors in proportion.", "The formation energy is relative to fcc Ca, hcp Ru and O₂ molecules.", "The calculation leaves out spin–orbit coupling, which is strong on Ru, and can change or remove the moments, and with them the order and any gap.", "r²SCAN can choose the wrong magnetic order, or give one to a crystal that really has none."], "caution": "Some of these results are doubtful; see the notes after them.", "values": {"formation_energy_eV_per_atom": -1.763, "energy_above_hull_meV_per_atom": 57, "cohesive_energy_eV_per_atom": 5.05, "band_gap_eV": 1.16, "gap_is_direct": false, "least_direct_gap_eV": 1.2, "density_g_per_cm3": 3.85, "volume_Å3_per_atom": 14.73, "magnetic_order": "antiferromagnetic", "kind_of_order_is_decided_in_this_method": true, "net_moment_μB_per_formula_unit": 0.0, "dimensions_of_bonding": 3, "is_polar": false, "nearest_neighbours_Å": {"Ru–O": 1.77, "Ca–O": 2.37}, "neighbours": {"Ca": "8 O (4 at 2.37 and 4 at 2.53 Å) [distorted CaO₈ triangular dodecahedron]", "Ru": "4 O at 1.77 Å [RuO₄ tetrahedron, angles 101 to 114°]", "O": "1 Ru at 1.77 Å and 2 Ca at 2.37 and 2.53 Å"}, "shortest_distances_of_other_pairs_Å": {"Ca–Ru": 3.26}, "lowest_mixture_of_other_formulas": [{"formula": "Ca2Ru2O7", "space_group": "Ima2", "share_of_atoms": 0.917, "formation_energy_eV_per_atom": -1.983, "structure_is_by_analogy": true}, {"formula": "O2", "space_group": "C2/m", "share_of_atoms": 0.083, "formation_energy_eV_per_atom": -0.028, "structure_is_from": "the Materials Project"}], "energy_above_that_mixture_meV_per_atom": 57}, "structure": {"origin_choice": 2, "cell": {"a": 7.367, "c": 6.514}, "sites": [["Ca", "4a", 0, 0.75, 0.125], ["Ru", "4b", 0, 0.25, 0.375], ["O", "16h", 0, 0.0651, 0.2021]], "relaxed_in": "r²SCAN", "before_relaxation": {"source": "a calculated one from the Alexandria database", "space_group": "I4_1/amd", "origin_choice": 2, "cell": {"a": 7.482, "c": 6.586}, "sites": [["Ca", "4a", 0, 0.75, 0.125], ["Ru", "4b", 0, 0.25, 0.375], ["O", "16h", 0, 0.0651, 0.2014]]}}, "notes_on_the_results": {"notes": ["Through its 8 O, Ca shares edges with 4 Ca and 2 Ru, and corners with 4 Ru. Through its 4 O, Ru shares edges with 2 Ca, and corners with 4 Ca.", "Another structure of this formula, one from OQMD in space group Pbcn, lies 53 meV per atom below the crystal. That structure has a formation energy of −1.816 eV per atom and 13.1 Å³ per atom, and is listed with 24 atoms in its primitive cell. On its own mesh of k-points, that structure's gap is 0.8 eV in r²SCAN (a full calculation may find another magnetic order, and a gap that differs by about 1 eV).", "The band gap is indirect, from the zone-boundary point k = (1, 0, 0) to Γ. The least direct gap lies at the zone-boundary point k = (1, 0, 0). Here k is in the reciprocal axes of the conventional cell.", "Without a U, the gap in r²SCAN of a compound with moments on an open d shell can be several times too narrow."]}, "run_times": {"relaxation_and_ground_state": ["The learned potential PET-MAD, first guess at the structure, which DFT may not use (12 atoms): 10 s on 4 vCPUs (AMD EPYC).", "r²SCAN single point, 9 runs: from 6 s (12 atoms, 5×5×5 k-mesh, light settings) to 23 s (12 atoms, 6×6×6 k-mesh, spin-polarised) on 4 vCPUs (AMD EPYC), summing to 1.9 min.", "r²SCAN single point, 3 runs (24 atoms, spin-polarised, light settings): from 8 s (48 k-points) to 10 s (64 k-points) on 16 vCPUs (AMD EPYC), summing to 28 s.", "r²SCAN relaxation (12 atoms, 5×5×5 k-mesh, spin-polarised, 6 steps): 10 s on 16 vCPUs (AMD EPYC).", "r²SCAN single point with band energies (12 atoms, 6×6×6 k-mesh, bands at 60 k-points, spin-polarised): 16 s on 16 vCPUs (AMD EPYC).", "r²SCAN single point with band energies, 2 runs (12 atoms, 6×6×6 k-mesh, spin-polarised): 26 s (bands at 16 k-points) and 35 s (bands at 17 k-points) on 4 vCPUs (AMD EPYC).", "Together these used 27 vCPU-minutes."]}}